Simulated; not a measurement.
{"formula": "La2IrZn3Ga4", "space_group": "P-4m2", "property": "Bader charges", "method": {"name": "r²SCAN, with Bader's analysis of the density", "program": "our DFT code", "known_error": "In our tests on over 100 crystals, our DFT code's and VASP's mean charges of an element differed by 0.01 e in the median, and by about 0.3 e at most, in perchlorates, where our DFT code's match a calculation with all the electrons."}, "notes": ["Sites are numbered by element in the order of the structure's list, and are given only where an element's atoms differ by 0.05 e or more.", "A Bader charge is not an oxidation state: in a salt it's usually smaller, and in an alloy it also counts how the atoms share the space.", "Our own script averages the atoms' charges, and gives any maximum of the density on a bond between two like atoms of a non-metal or metalloid to those atoms.", "Electrons between the atoms, as in an electride, count as an atom's unless the density has a maximum there.", "The values leave out spin–orbit coupling."], "values": {"mean_charges_e": {"La": 1.5, "Ir": -1.32, "Zn": -0.26, "Ga": -0.22}, "charges_of_unlike_sites_e": {"Zn1": 0.01, "Zn2": -0.4, "Ga1": -0.31, "Ga2": -0.31, "Ga3": -0.13}, "mean_basin_volumes_Å3": {"La": 22.4, "Ir": 24.5, "Zn": 16.9, "Ga": 18.3}}, "structure": {"cell": {"a": 4.277, "c": 10.544}, "sites": [["La", "2g", 0, 0.5, 0.2462], ["Ir", "1a", 0, 0, 0], ["Zn", "1b", 0.5, 0.5, 0], ["Zn", "2g", 0, 0.5, 0.6342], ["Ga", "1c", 0.5, 0.5, 0.5], ["Ga", "1d", 0, 0, 0.5], ["Ga", "2g", 0, 0.5, 0.8726]], "relaxed_in": "r²SCAN", "starting_structure": "a calculated one from the Alexandria database"}, "ground_state": {"method": "r²SCAN", "program": "our DFT code", "energy_above_hull_meV_per_atom": 68, "magnetic_order": "none"}, "run_times": {"this_property": ["Our DFT code, r²SCAN single point with Bader charges (10 atoms, 432 k-points): 44 s on 4 vCPUs (Intel Xeon)."]}}